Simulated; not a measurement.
{"formula": "Fe2PdO5", "space_group": "C2/c", "property": "band gap and magnetic moments under pressure", "method": {"name": "r²SCAN+U (U = 2.5 eV on Fe), from cells of slightly less and more volume with the shape and atoms relaxed, at 0 K", "program": "dft", "known_error": "In our tests of r²SCAN on nine mostly stiff crystals without moments, the gap's dE/d ln V was on average 1.0 eV from the measured one and its dE/dP 7 meV per GPa, though a soft crystal's error per GPa can be many times that, and those tests say nothing of a magnet's slopes."}, "notes": ["The remaining notes are on the crystal's structure and ground state.", "In our tests on oxides, the gap in r²SCAN with a U missed measured ones by 0.5 eV on average, and was about as often too wide as too narrow.", "r²SCAN+U can choose the wrong magnetic order, or give one to a crystal that really has none."], "caution": "Some of these results are doubtful; see the notes after them.", "values": {"gap_slope_with_pressure_meV_per_GPa": null, "gap_slope_with_log_volume_eV": null, "least_direct_gap_slope_with_log_volume_eV": -2.23, "log_moment_slope_with_log_volume": 0.12, "hydrostatic_bulk_modulus_GPa": 197}, "structure": {"cell": {"a": 10.196, "b": 5.107, "c": 6.991, "beta": 111.29}, "sites": [["Fe", "8f", 0.1363, 0.4888, 0.2291], ["Pd", "4a", 0, 0, 0], ["O", "4e", 0, 0.8035, 0.25], ["O", "8f", 0.0824, 0.3408, 0.4529], ["O", "8f", 0.1876, 0.1559, 0.151]], "relaxed_in": "r²SCAN+U (U = 2.5 eV on Fe)", "starting_structure": "a calculated one from the Open Quantum Materials Database"}, "ground_state": {"method": "r²SCAN+U", "program": "dft", "energy_above_hull_meV_per_atom": 4, "band_gap_eV": 0.9, "magnetic_order": "antiferromagnetic"}, "notes_on_the_results": {"notes": ["With 2% less and more volume (steps of 0.02 in ln V), and the shape and atoms relaxed, in the same magnetic order, the pressure changes by +4.12 and −3.77 GPa, which is a bulk modulus of 197 GPa. Each 1% of volume changes a by 0.39%, b by 0.29% and c by 0.38%, and the angles too.", "The r²SCAN+U gap changes by +20 meV when squeezed and by −40 meV when stretched. Those make no single slope, as the top of the valence bands moves to another k-point when squeezed. The squeezed side alone gives a dE/d ln V of −0.99 eV and the stretched side −1.98, and neither counts as a result.", "The least direct gap changes by +45 meV when squeezed and by −45 meV when stretched, so its dE/d ln V is −2.23 eV and its dE/dP is 11.3 meV per GPa.", "The integral of the spin density's size, which is 1.11 μB per atom, changes by −0.24% when squeezed and by +0.23% when stretched, so d ln m/d ln V is 0.12."]}, "run_times": {"this_property": ["r²SCAN+U relaxation in a fixed cell, 7 runs (32 atoms, 120 k-points, spin-polarised): from 63 s (2 steps) to 2.1 min (4 steps) on 16 vCPUs (AMD EPYC), summing to 10 min.", "r²SCAN+U single point with band energies, 3 runs (32 atoms, 120 k-points, spin-polarised): from 40 s (bands at 37 k-points) to 62 s (bands at 56 k-points) on 16 vCPUs (AMD EPYC), summing to 2.6 min.", "Together these used 3.4 vCPU-hours."]}}